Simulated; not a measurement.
{"formula": "BaAgScSe3", "space_group": "P2_1/m", "property": "refractive index and optical absorption", "method": {"name": "r²SCAN+rVV10 by independent particles, moved to HSE06's gap, without excitons, local fields, phonons or spin–orbit coupling", "program": "dft", "known_error": "In our tests on 54 crystals with direct gaps over 1.2 eV, it missed the refractive index measured below the gap by 3% on average, while Abbe numbers were about a quarter too high, and absorption near the edge was often only half the measured."}, "notes": ["The onsets share the error of HSE06's gap. In our tests on 80 compounds of Cu or Ag, HSE06 missed the measured gap by 0.35 eV on average, and was usually too narrow.", "The remaining notes are on the crystal's structure and ground state.", "r²SCAN+rVV10 puts Cu's and Ag's filled d levels too high, so such a compound's gap is typically 0.6 to 1.1 eV too narrow, and can close."], "caution": "Some of these results are doubtful; see the notes after them.", "structure": {"cell": {"a": 8.223, "b": 4.133, "c": 9.457, "beta": 107.6}, "sites": [["Ag", "2e", 0.0871, 0.25, 0.0933], ["Ba", "2e", 0.2249, 0.25, 0.7607], ["Sc", "2e", 0.6813, 0.25, 0.6533], ["Se", "2e", 0.1038, 0.25, 0.3732], ["Se", "2e", 0.544, 0.25, 0.3568], ["Se", "2e", 0.7278, 0.25, 0.9533]], "relaxed_in": "r²SCAN+rVV10", "starting_structure": "a calculated one from the Alexandria database"}, "values": {"refractive_index_at_long_wavelengths": 2.66, "electronic_permittivity": 7.09, "refractive_index_at_589_nm": 2.96, "refractive_index_at_589_nm_by_polarisation": {"at 31° from a": 2.88, "along b": 2.96, "at 49° from c": 3.05}, "birefringence_at_long_wavelengths": 0.077, "birefringence_at_589_nm": 0.177, "abbe_number": null, "onset_of_direct_absorption_at_1_per_μm_eV": 2.06, "onset_above_band_gap_eV": 0.64, "onset_of_direct_absorption_at_10_per_μm_eV": 2.86, "direct_absorption_at_589_nm_per_μm": 1.1, "efficiency_of_an_ideal_solar_cell_0.5_μm_thick_by_direct_absorption_percent": 16.6}, "ground_state": {"method": "r²SCAN+rVV10", "program": "dft", "energy_above_hull_meV_per_atom": 0, "magnetic_order": "none"}, "notes_on_the_results": {"notes": ["Every transition is moved up by 0.52 eV, which makes the least direct gap 1.53 eV, as in HSE06. The band gap in HSE06 is 1.41 eV, and without phonons nothing is absorbed between the two.", "The transition across r²SCAN+rVV10's least direct gap, at Γ, is forbidden or nearly so: its Kane energy 2|p|²/m is under 0.01 eV. The first transition at that point whose mean Kane energy is 1 eV or more lies 1.21 eV higher.", "Direct absorption that is under 1 per μm, but can still matter in a thick piece, begins at the least direct gap of 1.53 eV.", "Some polarisation reaches 1 per μm at 1.76 eV, and at 2.46 eV all of them do, a spread of 0.69 eV. The first polarisation lies along b and the last at 28° from c, 90° apart.", "Up to 9 eV, the mean ε₂, smoothed by 0.1 eV, has peaks of 8.5 at 3.6 eV, 8.4 at 5.0 eV and 7.4 at 6.1 eV.", "Light of 589 nm lies above the direct gap, so the index there is the real part of a complex one, which we haven't tested and which can change fast with the wavelength. The mean index rises by 0.2870 from 656 to 486 nm, for an Abbe number of 6.8, which doesn't count, since the crystal absorbs at or near those wavelengths.", "Sunlight (AM1.5G) offers 32.4 mA/cm² above the band gap of 1.41 eV, of which a film 500 nm thick on a mirror, with no reflection at its front, absorbs 16.5 by direct transitions. With only the radiative loss of a perfect absorber with that gap, a film's efficiency would be 16.6%."]}, "run_times": {"this_property": ["HSE06 single point with band energies (12 atoms, 48 k-points, bands at 2 k-points): 41 s on 16 vCPUs (AMD EPYC).", "r²SCAN+rVV10 single point with independent-particle optics, 2 runs (12 atoms, 120 k-points): 19 s (1 k-point for the optics, 39 empty bands) and 3.6 min (76 empty bands, k·p interpolation between the k-points) on 16 vCPUs (AMD EPYC).", "Together these used 73 vCPU-minutes."]}}